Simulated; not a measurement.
{"formula": "BaTeSe2", "space_group": "C222", "property": "plasma frequency and Fermi velocity", "method": {"name": "r²SCAN+rVV10", "program": "The DFT code and BoltzTraP2 26.3.1", "known_error": "In our tests on 28 metals, its plasma frequencies missed the measured ones by 13% in the median and were mostly too high, most of all in the magnets Fe and FeSn, at 1.7 and 2.6 times the measured."}, "notes": ["BoltzTraP2 interpolated the bands from 4180 irreducible k-points. The sums over the Fermi surface are at 300 K, without spin–orbit coupling. The plasma frequency is Drude's, unscreened. All electrons are taken to have one mean free path λ, which isn't calculated. Correlations that make electrons heavier are left out."], "caution": "Some of these results are doubtful; see the notes after them.", "structure": {"cell": {"a": 6.248, "b": 14.605, "c": 6.225}, "sites": [["Ba", "4k", 0.25, 0.25, 0.2476], ["Te", "4i", 0, 0, 0.2218], ["Se", "8l", 0.2449, 0.1615, 0.746]], "relaxed_in": "r²SCAN+rVV10", "starting_structure": "a calculated one from the Alexandria database"}, "values": {"plasma_frequency_eV": 3.52, "rms_fermi_velocity_1e5_m_per_s": 9.73, "resistivity_times_mean_free_path_1e-16_ohm_m2": 39.1, "lowest_plasma_frequency_eV": 0.3, "highest_plasma_frequency_eV": 5.62, "resistivity_times_mean_free_path_along_best_axis_1e-16_ohm_m2": 15.5, "resistivity_times_mean_free_path_along_worst_axis_1e-16_ohm_m2": null}, "ground_state": {"method": "r²SCAN+rVV10", "program": "dft", "energy_above_hull_meV_per_atom": 117, "magnetic_order": "none"}, "notes_on_the_results": {"notes": ["The plasma frequency is 5.62 eV along b, 2.35 along a and 0.30 along c, with a root mean square of 3.52. On their own k-mesh, these sums have 0.18 states per eV and atom at the Fermi level.", "The resistivity times λ is 15.5 × 10⁻¹⁶ Ω m² along b, 82.1 along a and 4900 along c, with a harmonic mean of 39.1. A product of over 999 isn't given as a value, since it is only rough, and the k-mesh's noise can make it far too low.", "The remaining notes are on the crystal's structure and ground state.", "The crystal's relaxation began in space group C2 with 8 atoms in the primitive cell, and ended within 0.03 Å of the higher symmetry of space group C222.", "Another structure of this formula, one from Alexandria in space group Pm, lies 97 meV per atom below the crystal."]}, "run_times": {"this_property": ["r²SCAN+rVV10 single point with band energies, 10 runs (8 atoms, 160 k-points): from 20 s (bands at 78 k-points) to 1.8 min (bands at 2,090 k-points) on 16 vCPUs, summing to 7.9 min.", "BoltzTraP2, band interpolation and Boltzmann transport, 4 runs (8 atoms, 3 bands): from 5 s (238 irreducible k-points) to 9 s (1,403 irreducible k-points) on 4 vCPUs (Intel Xeon), summing to 26 s.", "BoltzTraP2, band interpolation and Boltzmann transport (8 atoms, 3 bands, 4,180 irreducible k-points): 39 s on 32 vCPUs (AMD EPYC).", "Together these used 2.5 vCPU-hours."]}}